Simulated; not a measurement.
{"formula": "Li6Zr6HCl18", "space_group": "P1", "property": "effective masses", "method": {"name": "r²SCAN without spin–orbit coupling or phonons, as the bare bands' conductivity masses, averaged over each edge's carriers at 300 K", "program": "The DFT code and BoltzTraP2 26.3.1", "known_error": "We have no test on magnets or on bands as narrow as its electrons' and holes', whose masses depend strongly on the functional, and whose real carriers often hop as small polarons."}, "notes": ["A carrier's mass is the harmonic mean over directions.", "The distance to the next band is the least at one k-point, among the states within 0.1 eV of the edge.", "A density-of-states mass is that of one band with both spins which would hold as many carriers.", "The moments are held in their order, which a real crystal may have lost at 300 K. Another order, even of nearly the same energy, can halve or double a heavy mass.", "Values are capped at 50 mₑ. A heavier mass is only rough, and the interpolation's noise can make it far too light.", "Coordinates of k are in the reciprocal axes of the conventional cell.", "The remaining notes are on the crystal's structure and ground state.", "r²SCAN can choose the wrong magnetic order, or give one to a crystal that really has none."], "caution": "Some of these results are doubtful; see the notes after them.", "structure": {"cell": {"a": 8.899, "b": 9.686, "c": 9.702, "alpha": 110.86, "beta": 107.85, "gamma": 107.77}, "sites": [["Li", "1a", 0, 0, 0], ["Li", "1a", 0.0671, 0.5179, 0.693], ["Li", "1a", 0.2531, 0.372, 0.4439], ["Li", "1a", 0.3321, 0.8987, 0.1466], ["Li", "1a", 0.4472, 0.822, 0.5247], ["Li", "1a", 0.8816, 0.0698, 0.626], ["Zr", "1a", 0.4097, 0.3533, 0.8415], ["Zr", "1a", 0.504, 0.3111, 0.1606], ["Zr", "1a", 0.641, 0.6765, 0.2137], ["Zr", "1a", 0.688, 0.2208, 0.9347], ["Zr", "1a", 0.8284, 0.5843, 0.9829], ["Zr", "1a", 0.9142, 0.5366, 0.2982], ["H", "1a", 0.6702, 0.4378, 0.0778], ["Cl", "1a", 0.0349, 0.7494, 0.8838], ["Cl", "1a", 0.1045, 0.2546, 0.5785], ["Cl", "1a", 0.136, 0.7068, 0.2302], ["Cl", "1a", 0.1928, 0.1841, 0.9122], ["Cl", "1a", 0.2226, 0.635, 0.5644], ["Cl", "1a", 0.2945, 0.1443, 0.2615], ["Cl", "1a", 0.3541, 0.6056, 0.9695], ["Cl", "1a", 0.4063, 0.0852, 0.6575], ["Cl", "1a", 0.4552, 0.5494, 0.3347], ["Cl", "1a", 0.5064, 0.0332, 0.0178], ["Cl", "1a", 0.5617, 0.5028, 0.7143], ["Cl", "1a", 0.5986, 0.9395, 0.3773], ["Cl", "1a", 0.7314, 0.9541, 0.7703], ["Cl", "1a", 0.7666, 0.3929, 0.4319], ["Cl", "1a", 0.8192, 0.8592, 0.1245], ["Cl", "1a", 0.8765, 0.3454, 0.8122], ["Cl", "1a", 0.9206, 0.8065, 0.4879], ["Cl", "1a", 0.9765, 0.2883, 0.1739]], "relaxed_in": "r²SCAN", "starting_structure": "a calculated one from the Materials Project"}, "values": {"electron_mass_mₑ": 24, "electron_masses_by_direction_mₑ": {"at 6° from a": 17, "at 19° from c": 21, "at 10° from the normal to the ac plane": "over 50"}, "electron_density_of_states_mass_mₑ": 5.2, "effective_density_of_conduction_states_at_300_K_per_cm3": 2.9e+20, "conduction_bottom_at": "zone-boundary point k = (0.5, −0.5, 0)", "distance_to_the_next_conduction_band_of_its_spin_eV": 0.67, "distance_to_the_conduction_bottom_of_the_other_spin_eV": 0.62, "hole_mass_mₑ": 40, "hole_masses_by_direction_mₑ": {"along a": 18, "at 20° from b": "over 50", "at 7° from the normal to the ab plane": "over 50"}, "hole_density_of_states_mass_mₑ": 13, "effective_density_of_valence_states_at_300_K_per_cm3": 1.2e+21, "valence_top_at": "zone-boundary point k = (0, 0.5, 0)", "distance_to_the_next_valence_band_of_its_spin_eV": 0.0, "distance_to_the_valence_top_of_the_other_spin_eV": 0.05}, "ground_state": {"method": "r²SCAN", "program": "dft", "energy_above_hull_meV_per_atom": 8, "magnetic_order": "ferromagnetic", "kind_of_order_is_decided_in_this_method": false}, "notes_on_the_results": {"notes": ["Electrons, whose edge lies at the zone-boundary point k = (0.5, −0.5, 0): 16.7 mₑ at 6° from a, 21.2 at 19° from c and 51 at 10° from the normal to the ac plane, with a harmonic mean of 23.7. Their density-of-states mass, that of one band with both spins which would hold as many carriers as all their valleys do, is 5.16 mₑ. At the edge's own wavevector, the next band of its spin lies 0.75 eV higher. Among the states within 0.1 eV of the edge, that vertical distance falls to about 0.67 eV. The other spin's edge lies about 0.62 eV higher.", "Holes, whose edge lies at the zone-boundary point k = (0, 0.5, 0): 17.8 mₑ along a, 100 at 20° from b and 120 at 7° from the normal to the ab plane, with a harmonic mean of 40.4. Their density-of-states mass, that of one band with both spins which would hold as many carriers as all their valleys do, is 13.4 mₑ. At the edge's own wavevector, the next band of its spin lies 0.01 eV lower. Among the states within 0.1 eV of the edge, that vertical distance falls to zero. The other spin's edge lies about 0.05 eV lower.", "The gap of these bands, 0.46 eV, is well under HSE06's, 1.02, so their edges may be other states than the real ones, or have other shapes.", "The remaining notes are on the crystal's structure and ground state.", "The crystal's relaxation began in space group R-3 with 31 atoms in the primitive cell, and didn't keep that symmetry.", "In r²SCAN, a gap as narrow as this crystal's is often half the real one, or less."]}, "run_times": {"this_property": ["r²SCAN single point with band energies, 4 runs (31 atoms, 80 k-points, spin-polarised): from 2.4 min (bands at 50 k-points) to 5.8 min (bands at 320 k-points) on 16 vCPUs (AMD EPYC), summing to 17 min.", "BoltzTraP2, band interpolation and Boltzmann transport (31 atoms, 11 bands, 84 irreducible k-points): 4 s on 4 vCPUs (Intel Xeon).", "Together these used 4.4 vCPU-hours."]}}